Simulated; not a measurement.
{"property": "core-level binding energies and their shifts (XPS)", "surface": "α-cristobalite SiO₂(101) with 4.9 single silanols per nm²", "species": "What this step leaves on the surface.", "step": "Ligand swap with a co-reactant, on α-cristobalite SiO₂(101) with 4.9 single silanols per nm²: first TaCl₅ binds at O–H and loses Cl as HCl; and in this step BEt₃ swaps Et for the grafted group's Cl", "equation": "O–TaCl₄* + BEt₃ → O–TaEtCl₃* + BEt₂Cl", "notation": "A star marks what is bound to the surface. The atoms before a grafted atom count the surface's hydrogens that its ligands have taken, and it may be bonded to more. Et is ethyl.", "molecules": ["TaCl₅, tantalum pentachloride", "BEt₃, triethylborane"], "structure_from": "r²SCAN+rVV10 in our DFT code relaxed it, after a search with a learned potential. In that functional the step's energy is +0.37 eV, where a negative one is downhill. That doesn't show that the step occurs, and the product may have lower forms.", "series": ["Core levels after a step on α-cristobalite SiO₂(101) with 4.9 single silanols per nm²: first MCl₅ binds at O–H and loses Cl as HCl; and in this step BEt₃ swaps Et for the grafted group's Cl, changing the central atom M", "Core levels after a step on α-cristobalite SiO₂(101) with 4.9 single silanols per nm²: first TaL₅ binds at O–H and loses L as HL; and in this step BEt₃ swaps Et for the grafted group's L, changing the ligand L", "Core levels after a step on α-cristobalite SiO₂(101) with 4.9 single silanols per nm²: first TaCl₅ binds at O–H and loses Cl as HCl; and in this step a molecule swaps Et for the grafted group's Cl, changing the molecule"], "slab": "The slab was cut from the bulk crystal, with two sheets of tetrahedra. Its lowest layers are held at the bulk's places, and their cut bonds are capped with H. Its top was annealed with the learned potential PET-MAD-S 1.6, and r²SCAN+rVV10 then chose among several forms. Here its cell has 64 O, 32 Si, 20 H, Ta, 3 Cl and 2 C in all, on 1.63 nm², which makes 0.61 of the added species per nm².", "definition": "A binding energy is the energy that takes one electron out of that atom's core shell, with the other electrons relaxed and the nuclei held, as in the main line of an X-ray photoelectron spectrum (XPS). It counts from the clean face's vacuum level, with the substrate's own lines held where they are on the clean face, as spectra are aligned in practice. A measured spectrum counts from the sample's Fermi level, and so lies several eV lower, so it's the distances between the lines here, the substrate's included, that compare with one. A shift is this line less the other, so that a positive one is a higher binding energy. Its initial-state part is the change in the depth of the shell's Kohn–Sham level without a hole, and its final-state part is the rest, which is negative where the hole is better screened. Satellites, multiplets and vibrations are left out.", "method": "Plane-wave PAW DFT in VASP 6.6.1, in r²SCAN, HSE06 and PBEsol, all on that one structure, with a cutoff of 450 eV, real-space projectors, Gaussian smearing of 0.05 eV, the Γ point, and the Coulomb kernel cut off across the vacuum. The PAW files are O, Si_GW, H, Ta_pv, Cl_GW and C. Each energy is the difference of two self-consistent total energies, with and without the hole (ΔSCF). The hole is spherical and has no spin, and the rest of the core is frozen. The runs have no spin. The electron leaves the slab. Our own classical correction turns the thin slab, with a hole in every cell, into a thick solid with one hole. It treats the hole as a charge in a layered dielectric (after Komsa and Pasquarello, Phys. Rev. Lett. 110, 095505, 2013), whose permittivity is the slab's own answer to a field in r²SCAN. With a hole the bands' fillings are held, with few or no empty bands, so VASP's warnings of too few bands and of their order are expected. The energy is minimised until a step gains under 3 meV, or for at most 16 steps (twice, if those still gain over 30), in PBEsol from the ground state's orbitals, and then in each other functional from the last one's. That aims at the state which grows out of the ground state, though where the hole pulls an empty level down, electrons can drift into it. Charges are Bader's, from critic2, and count the hole's own. They're only a rough guide to a shift, since a hole makes its atom's basin swell, and the border between two atoms of one element moves easily. So a species' gain of Bader electrons overstates what the hole draws from the slab, most of all where its atom is bonded to the surface. A bond here is a distance within about 0.4 Å of the sum of two covalent radii.", "scale": "The calculation gives only differences, so each functional is made to match one measured line of each element, which no shift depends on: Ta 4f7/2 at 21.6 eV from the Fermi level in tantalum (as given by the X-Ray Data Booklet), with HSE06 made to match r²SCAN on TaCl5 gas instead; Cl 2p3/2 at 207.39 eV in HCl gas (as given by Beach, 1985); C 1s at 290.84 eV in CH4 gas (as given by Wang and Chong, 2025); O 1s at 539.9 eV in H2O gas (as given by Ozaki et al., 2016); Si 2p3/2 at 107.1 eV in SiH4 gas (our estimate from the 107.3 eV that Ozaki et al., 2016 give for Si 2p, which we take for the doublet's centre). ", "known_errors": "Our lab check was on OH, water and small molecules on oxides, half of them on TiO₂. r²SCAN missed 14 measured shifts between two lines of one element in one sample by 0.30 eV on average, or 11% of their mean size (HSE06 by 0.31 eV and PBEsol by 0.29 eV), and by 1.1 at most, and had the right sign in 14 of the 14 of 0.2 eV or more. It missed 4 distances between lines of unlike elements by 0.34 eV on average, or 0.16% (HSE06 by 0.26 eV and PBEsol by 0.53 eV), and by 0.5 at most. That met our own marks. It had no case like this one, with such a species on this sort of substrate, so these values' errors may be larger. A transition metal's own line in a compound is less sure: r²SCAN missed 6 measured shifts of Ti, Cr, Fe and Co between gases by 0.45 eV on average, or 18% (HSE06 by 0.30 eV). The scale of Ta is set in a metallic crystal, and carries over to other materials less well. On such scales r²SCAN's binding energies of gases were off from measurements by -0.1 to +0.1 eV for Sn, -1.2 to -0.3 eV for Ti, -1.1 to -0.3 eV for Cr, +0.3 to +0.4 eV for Fe and +0.2 to +0.9 eV for Co (at most 0.3%), and no other element was tested. A distance between such a line and another element's has that error too, and shifts between like compounds should be surer. On the molecules by which we chose the PAW files, r²SCAN's shifts differed on average from those of all-electron PySCF, whose whole core relaxes, by 0.19 eV for Ta (6%; 3 molecules; 0.07 eV in the final-state part alone), 0.09 eV for Cl (3%; 7 molecules; 0.03 eV in the final-state part alone), 0.05 eV for C (1%; 10 molecules; 0.03 eV in the final-state part alone), 0.03 eV for O (2%; 8 molecules; 0.05 eV in the final-state part alone) and 0.18 eV for Si (7%; 6 molecules; 0.11 eV in the final-state part alone). In tests on a few insulators and semiconductors, a line moved by 0.03 eV on average and 0.16 at most with the holes twice as far apart, at the same coverage (21 holes, in PBEsol); by 0.03 eV on average and 0.10 at most with a thicker slab (9 holes, in PBEsol); by 0.01 eV on average and 0.08 at most with a finer k-mesh (15 holes, in PBEsol); by 0.03 eV on average and 0.13 at most with a cutoff of 600 eV and exact projectors (9 holes, in r²SCAN). Between our thin slabs of one compound, the distance of the substrate's own lines from each other varies by up to about 0.4 eV (0.7 in SrTiO₃). No shift of a surface species from a free molecule was checked against measurements, and such a one also has the error of the face's vacuum level. The lines are for this coverage, and include the field of the species in the other cells. In three PBEsol tests outside metals, a quarter of the coverage moved a line by 0.14 to 0.37 eV, or 14 to 27% of the species' change to the vacuum level. A line also depends on its structure: bonds 0.02 Å shorter moved one molecule's Hf 4f by 0.22 eV.", "substrate": {"about": "Its own lines are of a hole on one atom near the clean slab's middle, which is only 4 Å under its outermost atoms, moved by their initial-state shifts to the mean of that element's atoms there.", "binding_energy_eV": {"Si 2p3/2": {"r²SCAN": 108.64, "HSE06": 108.69, "PBEsol": 108.4}, "O 1s": {"r²SCAN": 537.97, "HSE06": 537.95, "PBEsol": 537.94}}, "electronic_permittivity_in_the_slab's_middle_in_r²SCAN": 2.2, "change_of_the_vacuum_level_from_the_clean_face's_in_r²SCAN_eV": -0.03}, "lines": [{"line": "Ta 4f7/2", "atom": "Ta1", "which_is": "Ta in C2H5Cl3Ta, bonded to C and 3 Cl, and to 2 O of the surface", "atoms_like_it_with_itself": 1, "bond_lengths_ang": {"C": [2.12], "Cl": [2.34, 2.36, 2.36], "surface O": [1.88, 2.58]}, "height_over_the_clean_face's_outermost_heavy_atom_ang": 1.4, "binding_energy_eV": {"r²SCAN": 32.69, "HSE06": 32.71, "PBEsol": 32.09}, "shifts": [{"from": "free TaCl5's Ta bonded to 5 Cl", "eV": {"r²SCAN": -1.16, "HSE06": -1.13, "PBEsol": -1.16}, "initial-state_part_in_r²SCAN_eV": -0.5, "final-state_part_in_r²SCAN_eV": -0.66}], "in_r²SCAN": {"bader_charge_without_and_with_the_hole_e": [2.57, 2.29], "species'_gain_of_bader_electrons_with_the_hole": 0.32, "correction_for_the_hole's_images_already_included_eV": 2.2}}, {"line": "Cl 2p3/2", "atom": "Cl2", "which_is": "Cl in C2H5Cl3Ta, bonded to Ta", "atoms_like_it_with_itself": 3, "bond_lengths_ang": {"Ta": [2.36]}, "hydrogen_bonds": ["accepted from O, 2.28 Å from the H"], "height_over_the_clean_face's_outermost_heavy_atom_ang": 1.1, "binding_energy_eV": {"r²SCAN": 204.93, "HSE06": 204.96, "PBEsol": 204.93}, "shifts": [{"from": "free TaCl5's Cl bonded to Ta (the mean of 5 such atoms, at 205.97 eV in r²SCAN, which lie from 205.54 to 206.26)", "eV": {"r²SCAN": -1.04, "HSE06": -1.04, "PBEsol": -1.04}, "initial-state_part_in_r²SCAN_eV": -0.44, "final-state_part_in_r²SCAN_eV": -0.6}], "in_r²SCAN": {"bader_charge_without_and_with_the_hole_e": [-0.58, 0.07], "species'_gain_of_bader_electrons_with_the_hole": 0.14, "range_of_the_like_atoms'_initial-state_shifts_from_this_one_eV": [-0.15, 0.1], "correction_for_the_hole's_images_already_included_eV": 2.18}}, {"line": "C 1s", "atom": "C3", "which_is": "C in C2H5Cl3Ta, bonded to 2 H, C and Ta", "atoms_like_it_with_itself": 1, "bond_lengths_ang": {"H": [1.1, 1.1], "C": [1.53], "Ta": [2.12]}, "height_over_the_clean_face's_outermost_heavy_atom_ang": 2.6, "binding_energy_eV": {"r²SCAN": 289.72, "HSE06": 289.8, "PBEsol": 289.73}, "shifts": [{"from": "free BEt3's C bonded to 2 H, C and B", "eV": {"r²SCAN": -0.05, "HSE06": 0.0, "PBEsol": -0.12}, "initial-state_part_in_r²SCAN_eV": 1.19, "final-state_part_in_r²SCAN_eV": -1.24}], "in_r²SCAN": {"bader_charge_without_and_with_the_hole_e": [-0.43, -1.23], "species'_gain_of_bader_electrons_with_the_hole": 0.15, "correction_for_the_hole's_images_already_included_eV": 2.27}}, {"line": "C 1s", "atom": "C4", "which_is": "C in C2H5Cl3Ta, bonded to 3 H and C", "atoms_like_it_with_itself": 1, "bond_lengths_ang": {"H": [1.09, 1.09, 1.09], "C": [1.53]}, "height_over_the_clean_face's_outermost_heavy_atom_ang": 2.1, "binding_energy_eV": {"r²SCAN": 290.36, "HSE06": 290.39, "PBEsol": 290.29}, "shifts": [{"from": "free BEt3's C bonded to 3 H and C", "eV": {"r²SCAN": 0.04, "HSE06": 0.05, "PBEsol": -0.05}, "initial-state_part_in_r²SCAN_eV": 0.89, "final-state_part_in_r²SCAN_eV": -0.85}], "in_r²SCAN": {"bader_charge_without_and_with_the_hole_e": [0.0, -1.08], "species'_gain_of_bader_electrons_with_the_hole": 0.09, "correction_for_the_hole's_images_already_included_eV": 2.25}}, {"line": "O 1s", "atom": "O5", "which_is": "surface O bonded to H and Si, and to Ta of the species", "atoms_like_it_with_itself": 1, "bond_lengths_ang": {"H": [0.96], "Si": [1.66], "species Ta": [2.58]}, "height_over_the_clean_face's_outermost_heavy_atom_ang": 0.0, "binding_energy_eV": {"r²SCAN": 539.09, "HSE06": 539.09, "PBEsol": 538.98}, "shifts": [{"from": "the substrate's own line", "eV": {"r²SCAN": 1.12, "HSE06": 1.13, "PBEsol": 1.04}, "initial-state_part_in_r²SCAN_eV": 0.99, "final-state_part_in_r²SCAN_eV": 0.13}], "in_r²SCAN": {"bader_charge_without_and_with_the_hole_e": [-1.49, -0.89], "correction_for_the_hole's_images_already_included_eV": 2.08}}, {"line": "O 1s", "atom": "O6", "which_is": "surface O bonded to Si, and to Ta of the species", "atoms_like_it_with_itself": 1, "bond_lengths_ang": {"Si": [1.65], "species Ta": [1.88]}, "height_over_the_clean_face's_outermost_heavy_atom_ang": -0.3, "binding_energy_eV": {"r²SCAN": 537.69, "HSE06": 537.68, "PBEsol": 537.7}, "shifts": [{"from": "the substrate's own line", "eV": {"r²SCAN": -0.28, "HSE06": -0.28, "PBEsol": -0.24}, "initial-state_part_in_r²SCAN_eV": 0.69, "final-state_part_in_r²SCAN_eV": -0.97}], "in_r²SCAN": {"bader_charge_without_and_with_the_hole_e": [-1.35, -0.81], "correction_for_the_hole's_images_already_included_eV": 2.12}}], "agreement_of_the_functionals": {"shifts_whose_sign_they_agree_on": 4, "shifts_whose_sign_they_disagree_on": 0, "other_shifts_within_0.1_eV_of_zero_in_one_or_more": 2, "their_mean_span": "0.07 eV, or 11% of the shifts' mean size"}, "clean_face's_top_atoms'_binding_energies_in_r²SCAN_eV": ["O bonded to H and Si, 0.3 Å deep: 538.52", "O bonded to 2 Si, 1.3 Å deep: 538.13", "O bonded to 2 Si, 1.9 Å deep: 538.04", "O bonded to 2 Si, 2.9 Å deep: 537.98"], "structure": {"about": "In Å, with z along the outward normal. The atoms with lines are numbered, and the rest of the species and the slab's nearest atoms follow.", "cell_ang": [[12.857, 0.0, 0.0], [-2.052, 12.692, 0.0], [0.0, 0.0, 22.0]], "atoms": ["Ta1 0.00 0.00 0.00", "Cl2 -0.10 -2.35 -0.24", "C3 -1.69 0.06 1.27", "C4 -2.93 0.78 0.72", "O5 2.11 0.51 -1.39", "O6 -0.88 0.15 -1.66", "Cl 0.26 2.31 0.36", "Cl 1.76 -0.39 1.49", "H -2.70 1.82 0.46", "H -3.31 0.29 -0.17", "H -3.73 0.80 1.46", "H -1.94 -0.98 1.51", "H -1.34 0.53 2.19", "H 2.85 0.12 -0.91", "Si -1.32 -0.39 -3.15", "Si 2.44 1.28 -2.81", "H -1.13 3.37 -0.83", "H 1.96 -2.90 -1.04", "O 1.11 2.12 -3.12", "O -0.52 -1.75 -3.41", "O -0.89 0.75 -4.21", "O 2.66 0.16 -3.96", "O 3.72 2.25 -2.68", "O -2.89 -0.72 -3.28", "H -3.89 3.51 -1.38", "O -1.78 3.87 -1.35", "O 2.68 -2.94 -1.68", "Si -0.07 2.15 -4.23", "O -1.71 -4.08 -2.70", "O -4.81 3.51 -1.68", "O -5.42 -0.84 -2.67", "O -4.22 1.47 -3.31", "O 4.83 -1.02 -3.12"]}, "run_times": ["the ground state of a slab in VASP, in PBEsol and then r²SCAN and then HSE06, with its answer to a field (122 atoms): 1,167 s on 16 vCPUs (AMD EPYC).", "a core hole of a slab in VASP, in PBEsol and then r²SCAN and then HSE06, 6 runs (122 atoms): 659 to 1,149 s each on 16 vCPUs (AMD EPYC, Intel Xeon)."]}